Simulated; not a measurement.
{"formula": "TlTi5Se8", "space_group": "C2/m", "property": "magnetocrystalline anisotropy and orbital moments", "method": {"name": "r²SCAN with spin–orbit coupling, in the projected form, by second variation, summed by tetrahedra, without the spins' canting", "program": "dft", "known_error": "On 20 ferromagnetic metals in our tests, given their measured structures and orders, it had the measured easy direction for 16 and the anisotropy constant within a factor of two for 10, but another order can reverse its sign. r²SCAN has no unique form for spins that can tilt. On 60 random magnets with small cells, in the DFT code but with smearing, older PAW data and coarser k-meshes, the spin–orbit part in its multicollinear form, which we trust less, differed from the projected form's by a median of 21%, and had the other sign for 6."}, "notes": ["With so heavy an element, second variation can be a third off a self-consistent result.", "The anisotropy is for 0 K, and includes the dipolar energy. We haven't tested the orbital moments against measurements.", "An element's sites are numbered as they come in the structure.", "The remaining notes are on the crystal's structure and ground state.", "Without a U, r²SCAN can turn an insulating sulfide or selenide with moments into a metal, as r²SCAN did GaV₄S₈ in our tests, though most such metals had no gap in HSE06 either.", "r²SCAN can give a metal moments that are too large, or that the real one lacks, and can choose the wrong order."], "caution": "The crystal's structure or ground state is in some doubt; see the notes after the results.", "structure": {"cell": {"a": 18.874, "b": 3.624, "c": 9.179, "beta": 103.95}, "sites": [["Tl", "2a", 0, 0, 0], ["Ti", "2d", 0, 0.5, 0.5], ["Ti", "4i", 0.1505, 0, 0.4894], ["Ti", "4i", 0.2094, 0, 0.8519], ["Se", "4i", 0.0733, 0, 0.674], ["Se", "4i", 0.261, 0, 0.3425], ["Se", "4i", 0.3391, 0, 1.0021], ["Se", "4i", 0.4143, 0, 0.6831]], "relaxed_in": "r²SCAN", "starting_structure": "a measured one from the Crystallography Open Database"}, "values": {"anisotropy_constant_MJ_per_m3": 0.2, "anisotropy_energy_meV_per_magnetic_atom": 0.075, "easy_axis": "[1 0 0.64]", "hard_axis": "[−0.04 0 1]", "direction_is_clear_of_the_k_point_error": true, "spin_magnetisation_T": 0.16, "orbital_moments_μB": {"spins along [1 0 0.64]": {"Tl": -0.006, "Ti1": -0.018, "Ti2": -0.007, "Ti3": -0.012, "Se1": 0.003, "Se3": 0.003, "Se4": 0.001}, "spins along b": {"Tl": -0.009, "Ti1": -0.01, "Ti2": -0.015, "Ti3": -0.016, "Se1": 0.002, "Se3": 0.003, "Se4": 0.003}}}, "ground_state": {"method": "r²SCAN", "program": "dft", "energy_above_hull_meV_per_atom": 0, "magnetic_order": "ferromagnetic", "kind_of_order_is_decided_in_this_method": false}, "notes_on_the_results": {"notes": ["Spin–orbit coupling is added to the collinear state by second variation. In r²SCAN the spin moments within atomic spheres are Ti1 0.62, Ti2 0.55, Ti3 0.79, Se1 −0.04, Se3 −0.05 μB.", "The easiest direction is [1 0 0.64]. Spins along b cost 0.075 meV per magnetic atom more, and along [−0.04 0 1], the hardest, 0.098. The barrier between the first two is K = 0.198 MJ/m³, to within about 0.020 from the k-points and how they are summed.", "In meV per magnetic atom, the energy along b less that along [1 0 0.64] is made of +0.062 from spin–orbit coupling in second variation with smearing, +0.015 from removing the smearing and −0.001 from the dipolar fields between the atoms (without a sample's shape). Half the change in each element's spin–orbit energy is Tl +0.086, Ti −0.007, Se −0.003. That splits what two elements cause together equally between them, and would add up to the first part if second order were exact.", "Orbital moments are means over a site's atoms, projected on orthogonalised (Löwdin) atomic orbitals, in second variation, and positive where parallel to the atom's spin.", "The anisotropy field 2|K|/M would be 3.17 T and the hardness 3.18, but no field, magnetic hardness or energy product is given as a value where μ₀M is under 0.2 T.", "The dipolar part is summed over the spin density of the run without spin–orbit coupling. It leaves out each atom's field on itself, taking an atom to be all the points that lie nearest to it.", "In its projected form, r²SCAN sees the spin density only along the direction that is being tested, so a tilt of the spins away from that direction has no exchange field. Symmetry lets the spins cant when they lie along some of these directions. The projected form leaves out the energy of that canting, which can exceed the whole anisotropy, and reverse its sign.", "The finest k-mesh has 1,152 points. The directions' energies are summed on it by tetrahedra, which have no smearing but converge more slowly with the k-mesh. The density, the spin and orbital moments and the elements' shares have a Gaussian smearing of 0.1 eV. The PAW data and the cutoff, of 495 eV, are the defaults of the DFT code.", "The remaining notes are on the crystal's structure and ground state.", "One compound that might be among its lowest competing phases, TlTi₁₂Se₁₆ (structure by analogy, space group P-1, with 29 atoms in its primitive cell), went uncalculated, so the energy above the hull may be too low.", "The magnetic order is undecided, since the lowest states are too close to rank with confidence."]}, "run_times": {"this_property": ["r²SCAN single point (14 atoms, 144 k-points, spin-polarised): 63 s on 8 vCPUs (Intel Xeon).", "NumPy and SciPy, dipolar sum over the spin density: 12 s on 8 vCPUs (Intel Xeon).", "r²SCAN single point with force-theorem magnetic anisotropy, continued from the converged state (14 atoms, 144 k-points, 1,152-point k-mesh for the non-self-consistent bands, spin-polarised): 9.7 min on 8 vCPUs (Intel Xeon).", "Together these used 88 vCPU-minutes."]}}